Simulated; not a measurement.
{"formula": "Ca2MgZn2", "space_group": "Immm", "property": "plasma frequency and Fermi velocity", "method": {"name": "r²SCAN", "program": "The DFT code and BoltzTraP2 26.3.1", "known_error": "In our tests on 28 metals, its plasma frequencies missed the measured ones by 13% in the median and were mostly too high, most of all in the magnets Fe and FeSn, at 1.7 and 2.6 times the measured."}, "notes": ["BoltzTraP2 interpolated the bands from 1794 irreducible k-points. The sums over the Fermi surface are at 300 K, without spin–orbit coupling. The plasma frequency is Drude's, unscreened. All electrons are taken to have one mean free path λ, which isn't calculated. Correlations that make electrons heavier are left out."], "values": {"plasma_frequency_eV": 5.03, "rms_fermi_velocity_1e5_m_per_s": 6.93, "resistivity_times_mean_free_path_1e-16_ohm_m2": 14.4, "lowest_plasma_frequency_eV": 3.78, "highest_plasma_frequency_eV": 5.61, "resistivity_times_mean_free_path_along_best_axis_1e-16_ohm_m2": 11.9, "resistivity_times_mean_free_path_along_worst_axis_1e-16_ohm_m2": 21.2}, "structure": {"cell": {"a": 4.626, "b": 5.98, "c": 9.024}, "sites": [["Ca", "4i", 0, 0, 0.2946], ["Mg", "2b", 0, 0.5, 0.5], ["Zn", "4g", 0, 0.2883, 0]], "relaxed_in": "r²SCAN", "starting_structure": "a calculated one from the Alexandria database"}, "ground_state": {"method": "r²SCAN", "program": "dft", "energy_above_hull_meV_per_atom": 12, "magnetic_order": "none"}, "notes_on_the_results": {"notes": ["The plasma frequency is 5.61 eV along b, 5.48 along a and 3.78 along c, with a root mean square of 5.03. On their own k-mesh, these sums have 0.50 states per eV and atom at the Fermi level.", "The resistivity times λ is 11.9 × 10⁻¹⁶ Ω m² along a, 13.1 along b and 21.2 along c, with a harmonic mean of 14.4."]}, "run_times": {"this_property": ["r²SCAN single point with band energies, 2 runs (5 atoms, 432 k-points): 9 s (bands at 102 k-points) and 19 s (bands at 250 k-points) on 4 vCPUs (AMD EPYC).", "r²SCAN single point with band energies, 5 runs (5 atoms, 432 k-points): from 6 s (bands at 320 k-points) to 16 s (bands at 1,794 k-points) on 16 vCPUs (AMD EPYC), summing to 56 s.", "BoltzTraP2, band interpolation and Boltzmann transport, 4 runs (5 atoms, 4 bands): from 8 s (102 irreducible k-points) to 24 s (1,794 irreducible k-points) on 4 vCPUs (Intel Xeon), summing to 56 s.", "Together these used 21 vCPU-minutes."]}}